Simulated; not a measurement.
{"material": "amorphous Zr₅₄Cu₂₈Al₁₈", "nominal_atomic_percent": {"Al": 18.0, "Cu": 28.0, "Zr": 54.0}, "how_its_cells_were_made": "The learned potential PET-MAD-S 1.6 cooled 6 melts of about 100 atoms (starting temperature 2100 to 2300 K) at 24 to 26 K/ps, with its pressure corrected to DFT's, to 45% of their starting temperature, and then to 300 K in a few ps. VASP, in r²SCAN at one k-point, without spin, then relaxed each glass's atoms and volume at 0 K. So fast a quench leaves more disorder than a real glass has, and the composition may really crystallise or unmix.", "cell": "Number 1 of 6. One cell's values scatter about the glass's.", "atoms_in_the_cell": {"Al": 18, "Cu": 28, "Zr": 54}, "structure": {"method": "A learned potential's quench, relaxed in r²SCAN by VASP.", "cubic_cell_side_angstrom": 12.321, "positions_angstrom": {"Al": [[2.07, 9.68, 6.78], [2.98, 2.92, 2.32], [8.11, 12.2, 2.02], [9.15, 8.13, 1.2], [5.02, 5.41, 11.67], [6.8, 4.23, 0.97], [1.89, 1.7, 7.55], [2.97, 1.49, 9.97], [7.75, 11.35, 11.51], [11.49, 11.25, 4.85], [10.04, 4.91, 10.49], [6.74, 6.78, 1.62], [11.5, 9.42, 1.22], [2.51, 7.6, 2.21], [10.19, 9.34, 8.74], [7.3, 0.18, 4.59], [3.82, 7.36, 6.46], [7.2, 4.52, 7.09]], "Cu": [[0.4, 7.09, 0.99], [12.05, 5.25, 11.97], [6.79, 2.54, 5.53], [0.2, 3.39, 7.71], [2.17, 8.44, 4.73], [9.66, 0.56, 4.23], [8.92, 8.53, 6.64], [10.17, 4.76, 3.43], [9.4, 10.54, 0.78], [8.91, 9.33, 10.94], [7.47, 2.1, 8.45], [5.85, 12.24, 0.73], [1.5, 7.27, 7.13], [5.77, 11.44, 3.1], [6.96, 9.82, 5.04], [3.75, 4.13, 10.01], [9.84, 0.48, 12.03], [5.15, 9.33, 7.1], [11.31, 2.45, 3.67], [0.99, 1.41, 2.83], [9.5, 2.43, 10.35], [8.71, 1.33, 6.52], [1.61, 11.46, 10.22], [3.83, 9.84, 2.04], [5.85, 9.9, 11.16], [1.15, 11.42, 0.78], [9.35, 3.24, 5.17], [7.98, 7.62, 3.62]], "Zr": [[5.04, 7.8, 3.68], [0.29, 4.31, 2.35], [2.49, 4.81, 7.48], [8.68, 6.64, 8.63], [5.77, 0.35, 9.95], [1.71, 9.08, 12.05], [7.54, 1.82, 12.11], [5.9, 2.03, 2.69], [2.07, 5.92, 4.43], [6.69, 9.64, 1.47], [11.03, 2.77, 0.2], [9.23, 11.05, 6.47], [11.4, 10.87, 11.04], [1.04, 3.77, 10.2], [4.45, 7.99, 0.09], [3.83, 9.07, 9.39], [2.38, 5.22, 0.35], [11.06, 7.63, 11.17], [9.42, 9.87, 3.59], [11.69, 8.6, 6.05], [4.41, 5.22, 2.37], [4.42, 1.19, 5.3], [9.86, 3.51, 7.95], [3.5, 11.75, 8.02], [1.93, 3.0, 4.99], [1.73, 12.18, 5.27], [11.75, 6.16, 8.42], [11.52, 7.25, 3.24], [6.42, 12.07, 7.17], [1.5, 1.65, 0.14], [7.16, 9.57, 8.87], [11.97, 4.95, 5.56], [1.1, 10.1, 3.11], [5.38, 6.22, 8.83], [3.33, 0.13, 2.48], [12.12, 11.5, 7.87], [9.11, 0.03, 9.17], [9.46, 5.37, 0.98], [7.19, 4.86, 3.84], [3.71, 11.57, 11.79], [7.15, 4.1, 10.18], [0.66, 9.03, 9.15], [11.18, 0.03, 2.07], [4.51, 2.54, 12.2], [12.13, 1.31, 9.79], [4.18, 10.49, 4.98], [11.49, 1.57, 6.09], [7.35, 7.13, 11.26], [4.85, 2.68, 7.98], [4.73, 4.71, 5.39], [2.18, 6.63, 10.18], [6.67, 7.3, 6.14], [8.9, 2.61, 2.48], [9.42, 6.05, 5.62]]}}, "density": {"method": "The volume that VASP's r²SCAN gave after the learned potential's quench.", "known_error": "Against 31 measured amorphous metals it was 3% high on average, and its root-mean-square error in a change was 9%.", "g_per_cm3": 6.38}, "resistivity": {"method": "Calculated by the Kubo–Greenwood formula, in r²SCAN without spin, by our plane-wave PAW DFT code, at 500 eV on a shifted 3×3×3 mesh. The formula's delta function is broadened to a half-width of 0.1 eV at 1/e of its height. The conductivity is averaged over the axes. The structure is VASP's relaxed one, with no thermal motion, so the temperature enters only by the Fermi function. Spin–orbit coupling, localisation beyond the cell, and a real sample's impurities, voids and surfaces are left out.", "known_error": "It narrowly missed our bar on 93 measured amorphous metals with under 40% of Mn, Fe and Co. It was about 10% low on average, and the root-mean-square error of the logarithm was 26% (32% among films), against 53% for one constant. By a split made afterwards, the 71 that are based on transition metals give 21% against 28%, with 83% of clearly different pairs in the right order, where our bar is 85%. All ten that measure over 300 µΩ cm came out at 0.4 to 0.7 of that. Only one of the 93 held nitrogen, and none was a boride or phosphide of an early transition metal.", "cautions": ["Some of these results are doubtful; see the notes after them."], "at_300_k_microohm_cm": 185.0, "at_other_broadenings_microohm_cm": {"0.05 eV": 184.0, "0.2 eV": 180.0, "0.4 eV": 173.0}, "notes_on_the_results": {"cautions": ["In this cell, the program found no broadening at which the conductivity is level at 300 K.", "Among the checked alloys that were calculated at 100 to 200 µΩ cm, one constant did as well as this method (22%), so a small difference from another such alloy may not be real."]}}, "density_of_states": {"method": "Our sums over the same levels, in r²SCAN without spin, by our plane-wave PAW DFT code, each broadened by exp(−x²/s²) with s = 0.15 eV, and counting both spins.", "known_error": "It wasn't checked against measurements. A measured Sommerfeld coefficient is larger than the bare one, by the electrons' coupling to vibrations and spins.", "at_the_fermi_level_per_ev_and_atom": 0.81}, "run_times": ["r²SCAN ground state and Kubo–Greenwood sums in our DFT code (100 atoms): 338 s on 16 vCPUs (AMD EPYC)."]}